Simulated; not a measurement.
{"formula": "InGa3N4", "space_group": "Cm", "property": "point defect", "of": {"defect": "Mg on In's site"}, "method": {"name": "HSE06 supercell at one k-point, with the atoms held where r²SCAN left them after a search in PBEsol, and corrected for its size", "program": "VASP 6.6.1, with our DFT code for the band gap and the permittivities, and pydefect 0.10.1 for the correction", "known_error": "Only two deep acceptors' levels were checked, which were 0.06 and 0.13 eV deeper than measured; it binds localised holes less deeply than our study in r²SCAN, by up to 2 eV in the widest gaps."}, "notes": ["Charges from +1 to −1 were calculated, in a supercell of 72 atoms whose images lie 9.8 Å apart. There, at one mean-value k-point, away from Γ, VASP relaxed seven defect structures with PBEsol, and then, with r²SCAN, the best at each charge that the defect held. A relaxation stops, often at its first step in the second functional, once it is predicted to gain under 4 meV more in the first or 8 meV in the second, and that gain is counted. One that runs out of steps may have up to 50 meV left. The size correction (after Kumagai and Oba) uses a static permittivity of 10.6 to 11.5 by axis.", "Only the nearest neighbours are listed, so longer bonds may be left out.", "The remaining notes are on the crystal's structure and ground state.", "The gap in r²SCAN is typically 20 to 30% too narrow, by our tests."], "caution": "Some of these results are doubtful; see the notes after them.", "values": {"host_band_gap_eV": 2.18, "stable_charges": [0, -1], "further_charges_may_be_stable": true, "transition_levels": [{"charges": "0/-1", "above_valence_band_eV": null, "below_conduction_band_eV": null}]}, "structure": {"cell": {"a": 12.063, "b": 3.266, "c": 5.681, "beta": 117.8}, "sites": [["In", "2a", 0, 0, 0], ["Ga", "2a", 0.2459, 0, 0.5812], ["Ga", "2a", 0.4981, 0, 0.5038], ["Ga", "2a", 0.7542, 0, 0.0913], ["N", "2a", 0.1994, 0, 0.1997], ["N", "2a", 0.4265, 0, 0.7427], ["N", "2a", 0.6864, 0, 0.6925], ["N", "2a", 0.9374, 0, 0.2919]], "relaxed_in": "r²SCAN", "starting_structure": "an ordered model of a disordered alloy, made by putting other elements into a structure from the Materials Project or the Crystallography Open Database and relaxing it with the learned potential PET-OMat"}, "ground_state": {"method": "r²SCAN", "program": "our DFT code", "energy_above_hull_meV_per_atom": 55, "magnetic_order": "none"}, "notes_on_the_results": {"notes": ["VASP then ran HSE06 on two of the defect's structures and on the perfect cell, with the atoms held. Those are the states that were stable in r²SCAN or might become so, and the hybrid hasn't tested any other charge. The valence-band top is the perfect cell's highest level, moved by r²SCAN's step from its k-point to the true top, and the gap of 2.2 eV is HSE06's by our DFT code.", "As the Fermi level rises through the gap, the defect's charge goes from 0 to −1. (0/−1) isn't settled: at a charge of 0, the study in r²SCAN, with self-interaction taken out, traps its hole, and the hybrid binds it less than that study does, and by under 0.6 eV if at all, on a structure from that study. It isn't known whether the defect can turn positive.", "Counting from the valence-band top, the study from r²SCAN's energies, in the same gap, has (0/−1) at 0.42 eV. That study's energy at a charge of 0 isn't plain r²SCAN's, whose self-interaction tends to spread a carrier. The trapped hole's energy is taken from its orbital, as calculated in the same structure without that carrier.", "At a charge of −1, it has 4 N at 2.01 to 2.06 Å, where In had 4 N at 2.09 to 2.13 Å.", "With self-interaction taken out, the study in r²SCAN traps a hole 0.42 eV from the valence-band top, at a charge of 0. Methods can differ by half an eV or more on such a carrier, even on one structure.", "These further numbers aren't settled. A state at a charge of 0 isn't counted, since a carrier is bound less than in r²SCAN with its self-interaction taken out. If it is counted, then by HSE06's own states, at 0 and −1, (0/−1) lies 0.26 eV above the valence-band top. The energy of so spread a hole depends on the cell. At its one k-point, the perfect crystal's highest filled level lies 0.16 eV below the valence-band top, and the hole gains up to 0.15 eV by exchange with itself.", "No starting structure put a second hole into the first one's distortion, so a state with two may lie lower than any here, which would deepen its level or add one."]}, "run_times": {"this_property": ["Our DFT code, r²SCAN single point (8 atoms, 96 k-points): 4 s on 4 vCPUs (AMD EPYC).", "Our DFT code, HSE06 single point with band energies (8 atoms, 225 k-points, bands at 1 k-point): 77 s on 16 vCPUs (AMD EPYC).", "Our DFT code, r²SCAN single point with band energies (8 atoms, 225 k-points, bands at 4 k-points): 9 s on 4 vCPUs (AMD EPYC).", "Our DFT code, r²SCAN DFPT Γ-point phonons, permittivity and Born charges with their ground state (8 atoms, 240 k-points, 1,080-point k-mesh for the density and further k-points of its own for the field's response): 61 s on 16 vCPUs (AMD EPYC).", "pydefect, finite-size charge corrections, 11 runs: 2 to 3 s each on 4 vCPUs, summing to 25 s.", "Its runs, timed or not, include those on the perfect crystal, and the semilocal search for the defect's structures."]}}